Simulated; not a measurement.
{"formula": "RuCl2F5", "space_group": "P-1", "property": "plasma frequency and Fermi velocity", "method": {"name": "r²SCAN+rVV10", "program": "The DFT code and BoltzTraP2 26.3.1", "known_error": "In our tests on 28 metals, its plasma frequencies missed the measured ones by 13% in the median and were mostly too high, most of all in the magnets Fe and FeSn, at 1.7 and 2.6 times the measured."}, "notes": ["BoltzTraP2 interpolated the bands from 9352 irreducible k-points. The sums over the Fermi surface are at 300 K, without spin–orbit coupling. The plasma frequency is Drude's, unscreened. All electrons are taken to have one mean free path λ, which isn't calculated. Correlations that make electrons heavier are left out.", "These are the figures of the magnetic order that is given, and can change much with that order.", "The remaining notes are on the crystal's structure and ground state.", "Without a U, r²SCAN+rVV10 can turn an insulating oxide or halide with moments into a metal.", "r²SCAN+rVV10 can give a metal moments that are too large, or that the real one lacks, and can choose the wrong order."], "caution": "Some of these results are doubtful; see the notes after them.", "structure": {"cell": {"a": 6.106, "b": 7.328, "c": 7.138, "alpha": 96.05, "beta": 81.33, "gamma": 63.02}, "sites": [["Ru", "1a", 0, 0, 0], ["Ru", "1c", 0, 0.5, 0], ["Cl", "2i", 0.3419, 0.0549, 0.454], ["Cl", "2i", 0.3876, 0.4887, 0.4184], ["F", "2i", 0.0435, 0.9007, 0.7411], ["F", "2i", 0.0929, 0.7205, 0.0619], ["F", "2i", 0.1129, 0.3955, 0.2133], ["F", "2i", 0.3184, 0.3375, 0.8463], ["F", "2i", 0.3328, 0.937, 0.9571]], "relaxed_in": "r²SCAN+rVV10", "starting_structure": "a calculated one from the Alexandria database"}, "values": {"plasma_frequency_eV": 0.64, "rms_fermi_velocity_1e5_m_per_s": 1.04, "resistivity_times_mean_free_path_1e-16_ohm_m2": 144, "lowest_plasma_frequency_eV": 0.09, "highest_plasma_frequency_eV": 1.07, "resistivity_times_mean_free_path_along_best_axis_1e-16_ohm_m2": 52.7, "resistivity_times_mean_free_path_along_worst_axis_1e-16_ohm_m2": null, "spin_polarisation_of_current_percent": 94}, "ground_state": {"method": "r²SCAN+rVV10", "program": "dft", "energy_above_hull_meV_per_atom": 54, "magnetic_order": "ferrimagnetic", "kind_of_order_is_decided_in_this_method": false}, "notes_on_the_results": {"notes": ["The plasma frequency is 1.07 eV along b, 0.25 at 13° from [101] and 0.09 at 27° from [10−1], with a root mean square of 0.64.", "The resistivity times λ is 52.7 × 10⁻¹⁶ Ω m² along b, 640 at 13° from [101] and 3300 at 26° from [10−1], with a harmonic mean of 144. A product of over 999 isn't given as a value, since it is only rough, and the k-mesh's noise can make it far too low.", "The mean plasma frequency is 0.63 eV for the spin of the positive moments and 0.11 eV for the spin of the negative moments, which add in squares. In these sums the two spins have 0.23 and 0.02 states per eV and atom, with root-mean-square velocities of 1.07 and 0.60 × 10⁵ m/s. With one relaxation time, the current's spin polarisation is 94%, in favour of the spin of the positive moments.", "These figures aren't quite converged: between the two densest k-meshes that were used, the lowest, the middle and the highest plasma frequency differ by 0.00, 0.01 and 0.05 eV, and their root mean square by 5%.", "A plasma frequency under 0.2 eV may be mostly the k-mesh's noise.", "Its free electrons move almost only along one direction. Such a metal often opens a gap by a Peierls distortion, which needs a larger cell or less symmetry than the relaxation allows.", "The remaining notes are on the crystal's structure and ground state.", "The crystal's relaxation began in space group P-1 with 8 atoms in the primitive cell, and didn't keep that symmetry.", "The pattern of the opposed spins is in doubt, since the order that was lowest in rougher runs seems to lack a change of structure by which the ground state gained.", "The ground state leaves out spin–orbit coupling, which is strong on Ru, and can change or remove the moments, and with them the order and any gap."]}, "run_times": {"this_property": ["r²SCAN+rVV10 single point with band energies, 29 runs (16 atoms, 360 k-points, spin-polarised): from 70 s (bands at 623 k-points) to 2.9 min (bands at 624 k-points) on 16 vCPUs (Intel Xeon), summing to 57 min.", "BoltzTraP2, band interpolation and Boltzmann transport, 3 runs (16 atoms, 10 bands): from 3 s (146 irreducible k-points) to 8 s (1,145 irreducible k-points) on 4 vCPUs (Intel Xeon), summing to 14 s.", "BoltzTraP2, band interpolation and Boltzmann transport, 2 runs (16 atoms, 10 bands): 28 s (3,368 irreducible k-points) and 3.5 min (9,352 irreducible k-points) on 32 vCPUs (AMD EPYC).", "Together these used 17 vCPU-hours."]}}